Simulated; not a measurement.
{"formula": "Mn5Rh", "space_group": "Cmmm", "property": "optical response and colour of a metal", "method": {"name": "r²SCAN", "program": "dft", "known_error": "In our tests on 21 metals, its reflectance near 633 nm missed the measured one by 4 percentage points in the median, but by 19 to 28 in copper, TiN and AuAl₂, and in an earlier test by 38 in VN."}, "notes": ["The spectrum is that of independent particles, without local fields or spin–orbit coupling. The free electrons' damping isn't calculated, but taken as 0.1 eV. The transitions between bands are smeared by 0.1 eV, and their lifetimes, which would smooth peaks and dips, are left out.", "A reflectance is a flat surface's at normal incidence, and the colour is that of its mirror reflection in daylight. They and ε are means over polarisations. The film is free-standing and has that mean ε, and the sunlight is AM1.5G. The sphere is far smaller than the wavelength, and a value for a range is a mean over photon energy.", "These are the figures of the magnetic order that is given, and can change much with that order. The plasma energy and colour can be far off if the moments are false.", "The lowest plasmon is taken as the first energy at which ε₁ rises through zero with an ε₂ under 2, or under 5 if that zero is sharp. The strongest peak of energy loss can lie far higher. Over 8 eV ε₁ often grazes zero, so the plasmon can be many eV wide, and another zero could have counted. Its energy hasn't been tested against measurement.", "The remaining notes are on the crystal's structure and ground state.", "A non-collinear magnetic order, of which none was calculated, may be lower.", "r²SCAN can give a metal moments that are too large, or that the real one lacks, and can choose the wrong order.", "r²SCAN's large moments on Mn made several metals' volumes over 5% too large in our tests."], "caution": "The crystal's structure or ground state is in some doubt; see the notes after the results.", "values": {"unscreened_plasma_energy_of_free_electrons_eV": 3.48, "least_unscreened_plasma_energy_over_polarisations_eV": 2.42, "polarisation_of_plasmon_and_onset": "along c", "lowest_plasmon_eV": 10.6, "interband_onset_eV": null, "reflectance_percent": {"450 nm": 53, "550 nm": 54, "633 nm": 54, "650 nm": 54}, "permittivity_at_633_nm": {"ε1": 5.8, "ε2": 25}, "interband_ε2": {"0.5 eV": 24, "0.75 eV": 27, "1 eV": 29, "1.25 eV": 28, "1.5 eV": 27, "2 eV": 25, "3 eV": 19, "5 eV": 7.8}, "colour_CIELAB": {"L*": 79, "a*": 0, "b*": 1, "C*": 1}, "sunlight_absorbed_by_an_opaque_piece_percent": 45, "daylight_through_a_10_nm_film_percent": 18, "width_of_hyperbolic_range_eV": 0.0, "absorption_of_a_small_sphere_in_water_um2_per_um3": {"400 to 700 nm": 11, "700 to 1350 nm": 4.1}, "mean_interband_ε2_from_800_to_2500_nm": 27}, "structure": {"cell": {"a": 3.829, "b": 11.484, "c": 3.861}, "sites": [["Mn", "2a", 0, 0, 0], ["Mn", "4i", 0, 0.3381, 0], ["Mn", "4j", 0, 0.165, 0.5], ["Rh", "2c", 0.5, 0, 0.5]], "relaxed_in": "r²SCAN", "starting_structure": "a calculated one from the Alexandria database"}, "ground_state": {"method": "r²SCAN", "program": "dft", "energy_above_hull_meV_per_atom": 22, "magnetic_order": "ferrimagnetic", "kind_of_order_is_decided_in_this_method": false}, "notes_on_the_results": {"notes": ["The free electrons' plasma energy is 3.48 eV (3.8 along a, 2.4 along b and 4.0 along c). The plasmon is given for light polarised along c, where the crystal conducts best. That polarisation's ε₁ first rises through zero at 0.76 eV, but with an ε₂ of 20 that is too damped to count as a plasmon. The lowest zero that is sharp, or has little loss, is the plasmon at 10.60 eV.", "Up to 8 eV, the mean ε₂ of the transitions between bands has local peaks of 29 at 1.0 eV and 4.6 at 7.6 eV. For light polarised along c, the ε₂ of the transitions between bands is already over 1 at 0.3 eV, the lowest energy that is looked at, so no onset is given. A clear window, in which it stays under 1 just above the plasmon, is looked for only where the plasmon lies under 5 eV.", "At 633 nm, depending on the polarisation, it reflects 51% along a, 57% along b and 55% along c, a contrast of 6 points.", "The absorption of a small sphere of it in water has no strong, clear peak between 0.5 and 5 eV, but rises to 68 μm² per μm³ by 5 eV. The sphere's plasmon needs ε₁ near −3.5 and a small ε₂.", "From 2.30 eV to 3.12 eV, ε₁ is negative for one polarisation and positive for another, and that is the widest of several such stretches. But to count as hyperbolic it has to be larger in size than ε₂ in both, and no such range is 0.05 eV wide. Within that stretch it comes nearest at 2.48 eV, where ε is 3.4 + 20i along a, −2.8 + 22i along b and 4.0 + 22i along c.", "The remaining notes are on the crystal's structure and ground state.", "The magnetic order is undecided, since the lowest states are too close to rank with confidence."]}, "run_times": {"this_property": ["r²SCAN single point with independent-particle optics (6 atoms, 972 k-points, 106 bands, k·p interpolation between the k-points, spin-polarised): 3.8 min on 4 vCPUs (AMD EPYC)."]}}